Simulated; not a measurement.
{"formula": "Ga7AlAs8", "space_group": "F-43m", "property": "point defect", "of": {"defect": "Mg on Al's site"}, "method": {"name": "r²SCAN supercell at one k-point, searched from several starting structures in PBEsol, corrected for its size, and set against HSE06's band edges, with the energies of the states that are stable or nearly so from a larger supercell of 128 atoms", "program": "VASP 6.6.1, with our DFT code for the band edges and the permittivity, and pydefect 0.10.1 for the correction", "known_error": "Twenty-four acceptors' levels were 0.26 eV from measured ones on average, and mostly too deep; formation energies were 0.5 eV off for Schottky and Frenkel pairs, nearly all in halides, and a like calculation of neutral oxygen vacancies was 0.8 eV off; those tests had no larger supercell, with which 21 acceptors' error fell from 0.22 to 0.16 eV."}, "notes": ["Charges from +1 to −1 were calculated, in a supercell of 64 atoms whose images lie 11.3 Å apart. There, at one mean-value k-point, away from Γ, VASP relaxed six defect structures with PBEsol, and then, with r²SCAN, the best at each charge that the defect held. A relaxation stops, often at its first step in the second functional, once it is predicted to gain under 4 meV more in the first or 8 meV in the second, and that gain is counted. One that runs out of steps may have up to 50 meV left. The size correction (after Kumagai and Oba) uses a static permittivity of 13.1.", "Only the nearest neighbours are listed, so longer bonds may be left out."], "structure": {"cell": {"a": 11.337}, "sites": [["Ga", "4a", 0, 0, 0], ["Ga", "24g", 0.0002, 0.25, 0.25], ["Al", "4b", 0.5, 0.5, 0.5], ["As", "16e", 0.3751, 0.3751, 0.3751], ["As", "16e", 0.875, 0.875, 0.875]], "relaxed_in": "r²SCAN", "starting_structure": "an ordered model of a disordered alloy, made by putting other elements into a structure from the Materials Project or the Crystallography Open Database and relaxing it with the learned potential PET-OMat"}, "values": {"host_band_gap_eV": 1.46, "stable_charges": [0, -1], "transition_levels": [{"charges": "0/-1", "above_valence_band_eV": 0.04, "below_conduction_band_eV": 1.43, "kind": "shallow acceptor"}], "formation_energy_with_fermi_level_at_valence_band_top_eV": {"0": 1.09, "-1": 1.13}, "formation_energy_with_fermi_level_in_mid_gap_eV": 0.4, "growth_for_these_energies": {"favours_the_defect": "most", "chemical_potentials_from_elements_at_0_K_eV": {"Mg": -1.28, "Al": -1.19}, "in_equilibrium_with": ["solid GaAs from the Materials Project", "solid Mg₃As₂ from the Materials Project", "solid MgAs₄ from the Materials Project"]}}, "ground_state": {"method": "r²SCAN", "program": "our DFT code", "energy_above_hull_meV_per_atom": 1, "magnetic_order": "none"}, "notes_on_the_results": {"notes": ["Aligned by the mean electrostatic potential, HSE06's valence-band top lies 0.17 eV below r²SCAN's, and its conduction-band bottom 0.23 eV above r²SCAN's, whose gap is 1.06 eV with the supercell's settings. Unless it is said below, a deep level stays put while those edges move, so its depth changes by that edge's shift.", "With r²SCAN, VASP also relaxed the states that are stable or nearly so in a larger supercell, of 128 atoms whose images lie 16.0 Å apart, and corrected them likewise. That changed their energies by +0.02 eV at −1. The results include those changes, while the structures and any other state's energy are the first cell's. Counting from the valence-band top, the first cell alone gave (0/−1) shallow, about 0.036 eV from the valence-band top by a hydrogen-like model.", "The level (0/−1) is shallow: no deeper state of its hole was found by a search that began in PBEsol, and a hydrogen-like model with a calculated band mass of 0.45 free-electron masses binds it by roughly 0.036 eV.", "At a charge of −1, it has 4 As at 2.52 Å, where Al had 4 As at 2.45 Å.", "These energies put the crystal 1 meV per atom above its competing phases of other formulas, which is within the functional's error, so it is taken as level with them, which narrows the chemical potentials' range or fixes them.", "With the Fermi level less than 0.33 eV below the conduction-band bottom its energy is below zero, so it would form until it had pushed the Fermi level back.", "The remaining notes are on the crystal's structure and ground state.", "At its size, the gap in r²SCAN is typically 20 to 40% too narrow, by our tests, and can be under half the real one."]}, "run_times": {"this_property": ["Our DFT code, r²SCAN single point (16 atoms, 3×3×3 k-mesh): 10 s on 4 vCPUs (AMD EPYC).", "Our DFT code, HSE06 single point (16 atoms, 4×4×4 k-mesh): 46 s on 16 vCPUs (AMD EPYC).", "Our DFT code, r²SCAN single point with band energies (16 atoms, 4×4×4 k-mesh, bands at 4 k-points): 15 s on 4 vCPUs (AMD EPYC).", "Our DFT code, r²SCAN DFPT Γ-point phonons, permittivity and Born charges with their ground state (16 atoms, 4×4×4 k-mesh, 7×7×7 k-mesh for the density and further k-points of its own for the field's response): 89 s on 16 vCPUs (AMD EPYC).", "pydefect, finite-size charge corrections, 6 runs: 2 to 3 s each on 4 vCPUs (AMD EPYC), summing to 16 s.", "Its runs, timed or not, include those on the perfect crystal, and any on an element, but not those behind its hull of competing phases."]}}